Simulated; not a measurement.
{"formula": "ThFe4P12", "space_group": "Im-3", "property": "orbital make-up of the electronic states", "method": {"name": "r²SCAN, with Löwdin's projections of the states", "program": "our DFT code", "known_error": "In our tests on 61 crystals, our DFT code and VASP agreed within 0.05 eV on a centre and 1 point on a share nine times in ten, but another choice of orbitals often changes a share by 10 to 60% of itself, and typically moves a centre by 0.1 eV, or by 0.3 for an early metal's d and 0.7 for a metal's p."}, "notes": ["Our DFT code projects the states on free atoms' orbitals, made orthogonal by Löwdin's method, and our own script averages over energy, so counts and shares are approximate.", "A shell's centre is the mean energy of the middle 80% of its filled states, over all its element's atoms, and its marks are the means around their 10% and 90% points. Its count includes its share of the bonds, so a formally empty shell has one too.", "Energies are from the valence-band top, and states are counted down to −12 eV, or −17 for Th 6d and P 3p. A shell may have gaps between its marks, so its centre is a mean and needn't be a level. Weight in a distant band can pull a mark far out, and the centre too.", "The shares of the highest filled and the lowest empty state are means over any states that are degenerate with them. Those within 0.3 eV can differ, since a flatter band nearby can outweigh that state.", "In reality the 5f states of Th are much changed by spin–orbit coupling and by correlation, which are left out, so their figures are only a rough guide.", "The rest of the states lies in shells that aren't named, such as most elements' outer s, or in no orbital, as between the atoms. Most metals' empty p shells aren't projected on, so their neighbours' counts and shares take in part of that weight.", "The d shell of Th is wide enough to take in part of the neighbours' states, so its weight in the filled states can be too high.", "The f shell of Th is empty in the free atom, so its count is mixed in from other states, and its weight in the filled states depends much on the projection.", "r²SCAN puts the empty f levels of Th too low, so their share of the lowest empty states can be too high.", "These states are calculated without spin–orbit coupling, which would split Th 5f and Th 6d."], "values": {"filled_shells": {"Th 6d": {"electrons_per_atom": 2.7, "centre_eV": -5.35, "lower_mark_eV": null, "upper_mark_eV": -1.5}, "Th 5f": {"electrons_per_atom": 0.9, "centre_eV": -2.32, "lower_mark_eV": -6.6, "upper_mark_eV": -0.7}, "Fe 3d": {"electrons_per_atom": 7.1, "centre_eV": -1.92, "lower_mark_eV": -4.6, "upper_mark_eV": -0.9}, "P 3p": {"electrons_per_atom": 3.4, "centre_eV": -4.38, "lower_mark_eV": -9.5, "upper_mark_eV": -1.5}}, "shares_within_0.3_eV_of_the_valence_band_top_percent": {"P 3p": 55, "Th 5f": 19, "Fe 3d": 15, "Th 6d": 1, "the rest": 10}, "shares_within_0.3_eV_of_the_conduction_band_bottom_percent": {"Fe 3d": 33, "P 3p": 29, "Th 6d": 20, "Th 5f": 3, "the rest": 15}, "shares_of_the_highest_filled_state_percent": {"P 3p": 64, "Th 5f": 26, "the rest": 10}, "shares_of_the_lowest_empty_state_percent": {"Fe 3d": 53, "Th 6d": 18, "P 3p": 15, "the rest": 15}}, "structure": {"cell": {"a": 7.781}, "sites": [["Th", "2a", 0, 0, 0], ["Fe", "8c", 0.25, 0.25, 0.25], ["P", "24g", 0, 0.1517, 0.3516]], "relaxed_in": "r²SCAN", "starting_structure": "a measured one from the Crystallography Open Database"}, "ground_state": {"method": "r²SCAN", "program": "our DFT code", "energy_above_hull_meV_per_atom": 0, "magnetic_order": "none"}, "notes_on_the_results": {"notes": ["Part of Th 6d lies far down, among the s bands, which pull its lower mark down to −11.9 eV, so that isn't given as a value.", "The remaining notes are on the crystal's structure and ground state.", "At its size, the gap in r²SCAN is typically 20 to 40% too narrow, by our tests, and can be under half the real one."]}, "run_times": {"this_property": ["Our DFT code, r²SCAN single point with density of states (17 atoms, 6×6×6 k-mesh, 10×10×10 k-mesh for the density of states): 11 s on 16 vCPUs (AMD EPYC)."]}}